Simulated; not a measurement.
{"formula": "MnFeGa12", "space_group": "Pm", "property": "magnetic moments under pressure", "method": {"name": "r²SCAN, from cells of slightly less and more volume with the shape and atoms relaxed, at 0 K", "program": "dft", "known_error": "In our tests of r²SCAN on three strongly magnetic metals, the net moment's fall with pressure was within 12% of the measured one in two of them, but three times too small in YFe₂, and in 29 crystals whose d ln m/d ln V was 1 or more, another meta-GGA found no magnetic order in half, and typically differed by a factor of two in the rest."}, "notes": ["The remaining notes are on the crystal's structure and ground state.", "r²SCAN puts the magnetic metals Cr, Fe and Co too low in energy beside many of their compounds, so one that has been made can seem unstable, most of all where that element is among its competing phases.", "r²SCAN can give a metal moments that are too large, or that the real one lacks, and can choose the wrong order."], "caution": "Some of these results are doubtful; see the notes after them.", "values": {"log_moment_slope_with_log_volume": 2.09, "hydrostatic_bulk_modulus_GPa": 59.0}, "structure": {"cell": {"a": 4.901, "b": 8.325, "c": 6.119, "beta": 106.49}, "sites": [["Mn", "1a", 0, 0, 0], ["Fe", "1b", 0.0807, 0.5, 0.2216], ["Ga", "1a", 0.2854, 0, 0.4272], ["Ga", "1a", 0.5103, 0, 0.0274], ["Ga", "1b", 0.5812, 0.5, 0.2362], ["Ga", "1b", 0.7702, 0.5, 0.8275], ["Ga", "2c", 0.2093, 0.2838, 0.9743], ["Ga", "2c", 0.3124, 0.3386, 0.5799], ["Ga", "2c", 0.7787, 0.1632, 0.6348], ["Ga", "2c", 0.8764, 0.2269, 0.2466]], "relaxed_in": "r²SCAN", "starting_structure": "a guess, made by putting other elements into another crystal's structure, and relaxing or resizing it with learned potentials"}, "ground_state": {"method": "r²SCAN", "program": "dft", "energy_above_hull_meV_per_atom": 99, "magnetic_order": "ferrimagnetic", "kind_of_order_is_decided_in_this_method": false}, "notes_on_the_results": {"notes": ["With 2% less and more volume (steps of 0.02 in ln V), and the shape and atoms relaxed, in the same magnetic order, the pressure changes by +1.23 and −1.14 GPa, which is a bulk modulus of 59.0 GPa. Each 1% of volume changes a by 0.32%, b by 0.19% and c by 0.51%, and the angles too.", "The integral of the spin density's size, which is 0.44 μB per atom, changes by −4.28% when squeezed and by +4.09% when stretched, so d ln m/d ln V is 2.09. The net moment changes by +0.003 and −0.001 μB per formula unit.", "Its elastic constants didn't settle whether the structure is mechanically stable, and these results are for it with its symmetry kept.", "The remaining notes are on the crystal's structure and ground state.", "The crystal's relaxation began in space group Amm2 with 14 atoms in the primitive cell, and didn't keep that symmetry.", "The magnetic order is undecided, since the lowest states are too close to rank with confidence.", "Against the structure on which the magnetic orders were first compared, the lowest one's relaxation strains the crystal by up to 12.6% and shifts atoms by up to 1.31 Å."]}, "run_times": {"this_property": ["r²SCAN relaxation in a fixed cell, 9 runs (28 atoms, 192 k-points, spin-polarised): from 4.1 min (3 steps) to 11 min (6 steps) on 16 vCPUs (AMD EPYC), summing to 63 min."]}}